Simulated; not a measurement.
{"formula": "Sc2S2ICl", "space_group": "Pmm2", "property": "effective masses", "method": {"name": "r²SCAN+rVV10 without spin–orbit coupling or phonons, as the bare bands' conductivity masses, averaged over each edge's carriers at 300 K", "program": "The DFT code and BoltzTraP2 26.3.1", "known_error": "In our tests against HSE06 with spin–orbit coupling, r²SCAN's mean masses were 8% off for the electrons of 12 semiconductors and 13% off for the holes of nine, which were mostly too light."}, "notes": ["The layers lie in the ab plane.", "A carrier's mass is the harmonic mean over directions.", "The distance to the next band is the least at one k-point, among the states within 0.1 eV of the edge.", "Spin–orbit coupling on its heavy atoms can change the masses markedly.", "Coordinates of k are in the reciprocal axes of the conventional cell.", "The remaining notes are on the crystal's structure and ground state.", "The gap in r²SCAN+rVV10 is typically 20 to 30% too narrow, by our tests.", "With spin–orbit coupling a gap in r²SCAN+rVV10 is usually too narrow, so it needn't be nearer the real one than the gap without."], "structure": {"cell": {"a": 3.788, "b": 5.084, "c": 8.148}, "sites": [["Sc", "1a", 0, 0, 0], ["Sc", "1d", 0.5, 0.5, 0.2504], ["S", "1b", 0, 0.5, 0.0368], ["S", "1c", 0.5, 0, 0.2163], ["I", "1b", 0, 0.5, 0.5123], ["Cl", "1c", 0.5, 0, 0.7955]], "relaxed_in": "r²SCAN+rVV10", "starting_structure": "a calculated one, made by putting other elements into a structure from the Materials Project or the Crystallography Open Database and relaxing it with the learned potential PET-OMat"}, "values": {"electron_mass_mₑ": 1.9, "electron_masses_by_direction_mₑ": {"along b": 1.3, "along a": 2.3, "along c": 2.8}, "electron_mass_within_layers_mₑ": 1.7, "electron_density_of_states_mass_mₑ": 2.9, "effective_density_of_conduction_states_at_300_K_per_cm3": 1.2e+20, "conduction_bottom_at": "near k = (0.5, 0.08, 0.02)", "distance_to_the_next_conduction_band_eV": 0.03, "hole_mass_mₑ": 0.56, "hole_masses_by_direction_mₑ": {"along a": 0.22, "along b": 1.4, "along c": 11}, "hole_mass_within_layers_mₑ": 0.38, "hole_density_of_states_mass_mₑ": 1.2, "effective_density_of_valence_states_at_300_K_per_cm3": 3.2e+19, "valence_top_at": "Γ", "distance_to_the_next_valence_band_eV": 0.38}, "ground_state": {"method": "r²SCAN+rVV10", "program": "dft", "energy_above_hull_meV_per_atom": 9, "magnetic_order": "none"}, "run_times": {"this_property": ["r²SCAN+rVV10 single point with band energies, 2 runs (6 atoms, 60 k-points): 7 s (bands at 1 k-point) and 13 s (bands at 72 k-points) on 4 vCPUs (Intel Xeon).", "r²SCAN+rVV10 single point with band energies, 5 runs (6 atoms, 60 k-points): from 5 s (bands at 252 k-points) to 10 s (bands at 320 k-points) on 16 vCPUs (AMD EPYC), summing to 38 s.", "BoltzTraP2, band interpolation and Boltzmann transport (6 atoms, 4 bands, 819 irreducible k-points): 31 s on 4 vCPUs (Intel Xeon).", "Together these used 14 vCPU-minutes."]}}